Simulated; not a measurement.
{"formula": "La2NIBr2", "space_group": "C2/m", "property": "band gap", "method": {"name": "HSE06, without phonons or spin–orbit coupling, but for the values that name the coupling", "program": "dft", "known_error": "In our tests on 150 semiconductors to which it gave 1 to 4 eV, HSE06 missed the measured gap by 0.3 eV on average, and was up to about 1 eV too narrow in ionic ones."}, "notes": ["The change that spin–orbit coupling makes to the gap is from HSE06 made self-consistent with it.", "Coordinates of k are in the reciprocal axes of the conventional cell."], "caution": "The crystal's structure or ground state is in some doubt; see the notes after the results.", "values": {"band_gap_eV": 2.7, "gap_type": "indirect", "valence_top_at": "zone-boundary point k = (0.5, 0.5, 0)", "conduction_bottom_at": "zone-boundary point k = (1, 0, 0)", "least_direct_gap_eV": 2.88, "least_direct_gap_at": "zone-boundary point k = (1, 0, 0)", "band_gap_with_spin_orbit_eV": 2.66, "least_direct_gap_with_spin_orbit_eV": 2.72}, "structure": {"cell": {"a": 16.91, "b": 4.162, "c": 11.545, "beta": 118}, "sites": [["La", "4i", 0.0881, 0, 0.4542], ["La", "4i", 0.3694, 0, 0.2209], ["N", "4i", 0.0705, 0, 0.6472], ["I", "4i", 0.1486, 0, 0.0176], ["Br", "4i", 0.2698, 0, 0.3841], ["Br", "4i", 0.4432, 0, 0.7537]], "relaxed_in": "r²SCAN+rVV10", "starting_structure": "a calculated one from the Open Quantum Materials Database"}, "ground_state": {"method": "r²SCAN+rVV10", "program": "dft", "energy_above_hull_meV_per_atom": 49, "band_gap_eV": 2.04, "band_gap_with_spin_orbit_eV": 2.03, "magnetic_order": "none"}, "notes_on_the_results": {"notes": ["The remaining notes are on the crystal's structure and ground state.", "The crystal's strongest bonds, judged by their lengths, formed layers before its relaxation, and now form a three-dimensional network."]}, "run_times": {"this_property": ["HSE06 single point with band energies, 2 runs (12 atoms): 17 s (16 k-points, bands at 1 k-point) and 20 s (36 k-points, bands at 3 k-points) on 16 vCPUs (Intel Xeon).", "HSE06+SOC single point with band energies (12 atoms, 16 k-points, bands at 1 k-point): 90 s on 16 vCPUs (Intel Xeon).", "Together these used 34 vCPU-minutes."]}}